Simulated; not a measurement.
{"formula": "In2O(PO4)", "space_group": "P-1", "property": "point defect", "of": {"defect": "F on O's site", "site": ["O", "2i", 0.2559, 0.9865, 0.0359]}, "method": {"name": "HSE06 supercell at one k-point, with the atoms held where r²SCAN left them after a search in PBEsol, and corrected for its size", "program": "VASP 6.6.1, with our DFT code for the band gap and the permittivities, and pydefect 0.10.1 for the correction", "known_error": "Twenty donors' levels were 0.13 eV from measured ones on average, but the eight deeper than 0.1 eV were 0.3 off and the worst 1.2."}, "notes": ["Only the nearest neighbours are listed, so longer bonds may be left out.", "The remaining notes are on the crystal's structure and ground state.", "The gap in r²SCAN is typically 20 to 30% too narrow, by our tests."], "caution": "Some of these results are doubtful; see the notes after them.", "values": {"host_band_gap_eV": 3.35, "stable_charges": [1, 0], "transition_levels": [{"charges": "+1/0", "above_valence_band_eV": 3.29, "below_conduction_band_eV": 0.06, "kind": "shallow donor"}]}, "structure": {"cell": {"a": 5.259, "b": 6.368, "c": 6.832, "alpha": 107.64, "beta": 109.26, "gamma": 95.76}, "sites": [["In", "2i", 0.0693, 0.2878, 0.0127], ["In", "2i", 0.3332, 0.8689, 0.7297], ["P", "2i", 0.334, 0.3195, 0.6042], ["O", "2i", 0.1014, 0.3064, 0.3896], ["O", "2i", 0.2085, 0.1752, 0.7112], ["O", "2i", 0.2559, 0.9865, 0.0359], ["O", "2i", 0.4216, 0.7674, 0.4375], ["O", "2i", 0.4434, 0.5639, 0.7749]], "relaxed_in": "r²SCAN", "starting_structure": "a measured one from the Crystallography Open Database"}, "ground_state": {"method": "r²SCAN", "program": "our DFT code", "energy_above_hull_meV_per_atom": 0, "magnetic_order": "none"}, "notes_on_the_results": {"notes": ["Charges from +1 to −1 were calculated, in a supercell of 80 atoms whose images lie 10.5 Å apart. There, at one mean-value k-point, away from Γ, VASP relaxed twelve defect structures with PBEsol, and then, with r²SCAN, the best at each charge that the defect held. A relaxation stops, often at its first step in the second functional, once it is predicted to gain under 4 meV more in the first or 8 meV in the second, and that gain is counted. One that runs out of steps may have up to 50 meV left. The size correction (after Kumagai and Oba) uses a static permittivity of 11.3 to 13.2 by axis. Of three sites it is on the one that is lowest at a charge of +1, by 1.39 and 1.55 eV in PBEsol. Its other charges were started only there, and on another site its levels may differ. Of the five sites that O has, only three were calculated.", "VASP then ran HSE06 on two of the defect's structures and on the perfect cell, with the atoms held. Those are the states that were stable in r²SCAN or might become so, and the hybrid hasn't tested any other charge. The valence-band top is the perfect cell's highest level, moved by r²SCAN's step from its k-point to the true top, and the gap of 3.3 eV is HSE06's by our DFT code.", "As the Fermi level rises through the gap, the defect's charge goes from +1 to 0. (+1/0) is shallow: no deeper state of its electron was found, and a hydrogen-like model with a calculated band mass of 0.64 free-electron masses binds it by roughly 0.059 eV. No negative state was found to be stable in the gap.", "Counting from the valence-band top, the study from r²SCAN's energies, in the same gap, has (+1/0) shallow, about 0.059 eV from the conduction-band bottom by a hydrogen-like model.", "At a charge of +1, it has 4 In at 2.22 to 2.59 Å and 2 O at 2.56 to 2.69 Å, where O had 4 In at 2.12 to 2.26 Å and 2 O at 2.61 to 2.77 Å.", "In HSE06 some of the charge is in a band at a charge of 0, so that state is left out.", "At a charge of −1 the extra electrons spread widely from each of the search's usual starting structures that settled in PBEsol, whose conduction band lies too low. So four distorted starting structures were relaxed again at a k-point where that band lies 0.59 eV higher. None gave a settled structure with those electrons localised in the gap. A DX centre isn't ruled out.", "These further numbers aren't settled. A state at a charge of 0 isn't counted, since some of the charge is in a band. If it is counted, then by HSE06's own states, at +1 and 0, (+1/0) lies 0.25 eV below the conduction-band bottom. The energy of so spread an electron depends on the cell. At its one k-point, the perfect crystal's lowest empty level lies 0.12 eV above the conduction-band bottom, and the electron gains up to 0.13 eV by exchange with itself.", "A shallow level's depth isn't the hybrid's own, since the model takes its mass and permittivity from the study in r²SCAN. HSE06 often makes so wide a gap too narrow, by a few tenths of an eV or, in the widest, by over 2 eV, so levels may lie further from one edge or both than is given, and one just inside the true gap may be missed."]}, "run_times": {"this_property": ["Our DFT code, r²SCAN single point (16 atoms, 48 k-points): 12 s on 4 vCPUs (AMD EPYC).", "Our DFT code, HSE06 single point with band energies (16 atoms, 48 k-points, bands at 2 k-points): 2.2 min on 16 vCPUs (AMD EPYC).", "Our DFT code, r²SCAN single point with band energies (16 atoms, 120 k-points, bands at 4 k-points): 8 s on 16 vCPUs (AMD EPYC).", "Our DFT code, r²SCAN DFPT Γ-point phonons, permittivity and Born charges with their ground state (16 atoms, 80 k-points, further k-points of its own for the field's response): 50 s on 16 vCPUs (AMD EPYC).", "pydefect, finite-size charge corrections, 16 runs: 2 to 4 s each on 4 vCPUs, summing to 42 s.", "Its runs, timed or not, include those on the perfect crystal, and the semilocal search for the defect's structures."]}}